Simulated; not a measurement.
{"formula": "Mn2O3F", "space_group": "Amm2", "property": "relaxed structure and formation energy", "method": {"name": "r²SCAN+U (U = 1.7 eV on Mn)", "program": "dft", "known_error": "On oxides and halides with a U in our tests, it missed measured formation enthalpies by 0.03 eV per atom and volumes by 1% on average. Its competing phases and elements may have used any of our builds. Put on one zero, their energies agreed within 0.13 meV per atom in nine of ten, but about one magnetic run in fifty ended in another state."}, "notes": ["A learned potential took the relaxation's first steps, and DFT finished it. No distortion of lower symmetry was looked for, except any that an order of spins or orbitals brings, so the crystal may be unstable against one.", "The hull is built from a list of measured and predicted phases of these elements, in the same method. Most of those were relaxed by a learned potential and then loosely by DFT, which in a few left the potential's cell as it was.", "The energies of the metals with a U, and of O₂, F₂ and Cl₂, each have a shift that is fitted to measured formation enthalpies.", "In our tests on fluorides of Cr and Co, the method favoured the metal's higher valence by about 0.2 eV per metal atom, which bears on the energy above the hull.", "The states at the Fermi level are averaged over about 0.1 eV.", "A label such as Mn1 counts that element's sites, in the structure's order.", "The formation energy is relative to Mn's fitted energy, O₂'s fitted energy and F₂'s fitted energy.", "The relaxed crystal is itself among the listed phases, one from the Materials Project.", "r²SCAN+U can choose the wrong magnetic order, or give one to a crystal that really has none."], "caution": "Some of these results are doubtful; see the notes after them.", "structure": {"cell": {"a": 8.895, "b": 6.229, "c": 6.506}, "sites": [["Mn", "2a", 0, 0, 0], ["Mn", "2b", 0.5, 0, 0.4831], ["Mn", "4c", 0.1665, 0, 0.4745], ["Mn", "4c", 0.3323, 0, 0.9517], ["O", "2a", 0, 0, 0.2867], ["O", "4c", 0.3306, 0, 0.6642], ["O", "4e", 0.5, 0.1957, 0.9574], ["O", "8f", 0.1672, 0.1916, 0.979], ["F", "2a", 0, 0, 0.701], ["F", "4c", 0.3431, 0, 0.2567]], "relaxed_in": "r²SCAN+U (U = 1.7 eV on Mn)", "before_relaxation": {"source": "a calculated one from the Materials Project", "space_group": "Amm2", "cell": {"a": 9.054, "b": 6.329, "c": 6.632}, "sites": [["Mn", "2a", 0, 0, 0], ["Mn", "2b", 0.5, 0, 0.4877], ["Mn", "4c", 0.1667, 0, 0.4754], ["Mn", "4c", 0.3327, 0, 0.9555], ["O", "2a", 0, 0, 0.2882], ["O", "4c", 0.332, 0, 0.6657], ["O", "4e", 0.5, 0.1951, 0.9637], ["O", "8f", 0.1673, 0.1916, 0.9797], ["F", "2a", 0, 0, 0.6964], ["F", "4c", 0.3425, 0, 0.2656]]}}, "values": {"formation_energy_eV_per_atom": -2.069, "energy_above_hull_meV_per_atom": 46, "band_gap_eV": 0.0, "states_at_fermi_level_per_eV_per_atom": 0.1, "unenhanced_sommerfeld_coefficient_mJ_per_K2_per_mol_of_atoms": 0.24, "density_g_per_cm3": 4.89, "volume_Å3_per_atom": 10.01, "magnetic_order": "ferromagnetic", "kind_of_order_is_decided_in_this_method": false, "net_moment_μB_per_formula_unit": 7.0, "dimensions_of_bonding": 3, "is_polar": true, "nearest_neighbours_Å": {"Mn–O": 1.87, "Mn–F": 1.95}, "neighbours": {"Mn1 and Mn4": "5 O at 1.87 to 1.93 Å and 1 F at 1.95 to 1.99 Å [MnO₅F octahedron, angles 77 to 102°]", "Mn2 and Mn3": "4 O at 1.90 to 1.92 Å and 2 F at 2.03 to 2.12 Å [MnO₄F₂ octahedron, angles 82 to 104°]", "O1, O2, O3 and O4": "3 Mn at 1.87 to 1.93 Å", "F1 and F2": "3 Mn at 1.95 to 2.12 Å"}, "shortest_distances_of_other_pairs_Å": {"Mn–Mn": 2.96}, "lowest_mixture_of_other_formulas": [{"formula": "MnO2", "space_group": "P4_2/mnm", "share_of_atoms": 0.75, "formation_energy_eV_per_atom": -1.836, "structure_is_from": "the Materials Project"}, {"formula": "MnF2", "space_group": "P4_2/mnm", "share_of_atoms": 0.25, "formation_energy_eV_per_atom": -2.953, "structure_is_from": "the Materials Project"}], "energy_above_that_mixture_meV_per_atom": 46}, "notes_on_the_results": {"notes": ["Through their 5 O and 1 F, Mn1 and Mn4 each share edges with 2 Mn, and corners with 8 Mn (Mn–O/F–Mn 128 to 139°). Through their 4 O and 2 F, Mn2 and Mn3 each share edges with 2 Mn, and corners with 8 Mn (Mn–O/F–Mn 128 to 139°).", "Another structure of this formula, one from the Materials Project in space group Amm2 too but with its atoms arranged differently, lies 12 meV per atom below the crystal. That structure has a formation energy of −2.081 eV per atom and 10.4 Å³ per atom, and is listed with 6 atoms in its primitive cell. On its own mesh of k-points, that structure's gap is 0.7 eV in r²SCAN+U (a full calculation may find another magnetic order, and a gap that differs by about 1 eV).", "Occupations of the d shells' natural orbitals, out of 1 for each spin, with U = 1.7 eV on Mn: Mn1, majority 0.99 × 3, 0.54, 0.52 and minority 0.30, 0.25, 0.13, 0.12, 0.07; Mn2, majority 0.99 × 2, 0.98, 0.81, 0.52 and minority 0.24, 0.17, 0.10, 0.09, 0.05; Mn3, majority 0.99 × 2, 0.98, 0.95, 0.51 and minority 0.24, 0.12, 0.10, 0.06, 0.05; Mn4, majority 0.99 × 3, 0.57, 0.52 and minority 0.30, 0.24, 0.12 × 2, 0.07.", "The electrons with a U may settle in several states, and this is the lowest that a search found in this cell.", "It has no gap, as the valence and conduction bands overlap, by at least 0.45 eV.", "The crystal comes out as a metal with its U, which suits insulators: a U favours moments, and an order of charges or orbitals that would open a gap can be missed."]}, "run_times": {"relaxation_and_ground_state": ["The learned potential PET-OMat, first guess at the structure, which DFT may not use (18 atoms): 7 s on 4 vCPUs (AMD EPYC).", "r²SCAN+U single point, 21 runs (18 atoms, spin-polarised): from 16 s (48 k-points) to 74 s (144 k-points, light settings) on 4 vCPUs, summing to 15 min.", "r²SCAN+U single point, 25 runs (spin-polarised): from 11 s (18 atoms, 192 k-points, light settings) to 65 s (72 atoms, 48 k-points, light settings) on 16 vCPUs, summing to 12 min.", "r²SCAN+U search for the lowest filling of the orbitals, 2 runs (18 atoms, 16 k-points, spin-polarised, light settings): 24 to 32 s each on 4 vCPUs.", "r²SCAN+U relaxation, 5 runs (spin-polarised): from 49 s (36 atoms, 72 k-points, 7 steps) to 65 s (36 atoms, 96 k-points, 7 steps) on 16 vCPUs (Intel Xeon), summing to 4.8 min.", "r²SCAN+U single point with band energies, 6 runs (18 atoms, 486 k-points, spin-polarised): from 20 s (bands at 5 k-points) to 2.2 min (bands at 362 k-points) on 16 vCPUs, summing to 5.5 min.", "Together these used 7.1 vCPU-hours."]}}